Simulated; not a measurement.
{"formula": "HfZrRh2Sb2", "space_group": "R3m", "property": "Bader charges", "method": {"name": "r²SCAN, with Bader's analysis of the density", "program": "our DFT code", "known_error": "In our tests on over 100 crystals, our DFT code's and VASP's mean charges of an element differed by 0.01 e in the median, and by about 0.3 e at most, in perchlorates, where our DFT code's match a calculation with all the electrons."}, "notes": ["A Bader charge is not an oxidation state: in a salt it's usually smaller, and in an alloy it also counts how the atoms share the space.", "Our own script averages the atoms' charges, and gives any maximum of the density on a bond between two like atoms of a non-metal or metalloid to those atoms.", "The values leave out spin–orbit coupling.", "The remaining notes are on the crystal's structure and ground state.", "The gap in r²SCAN is typically 20 to 30% too narrow, by our tests."], "structure": {"cell": {"a": 4.441, "c": 21.761}, "sites": [["Hf", "3a", 0, 0, 0], ["Zr", "3a", 0, 0, 0.4999], ["Rh", "3a", 0, 0, 0.1245], ["Rh", "3a", 0, 0, 0.6254], ["Sb", "3a", 0, 0, 0.2504], ["Sb", "3a", 0, 0, 0.7496]], "relaxed_in": "r²SCAN", "starting_structure": "a calculated one from the Alexandria database"}, "values": {"mean_charges_e": {"Hf": 1.72, "Zr": 1.66, "Rh": -1.36, "Sb": -0.33}, "mean_basin_volumes_Å3": {"Hf": 14.8, "Zr": 14.8, "Rh": 21.7, "Sb": 25.5}}, "ground_state": {"method": "r²SCAN", "program": "our DFT code", "energy_above_hull_meV_per_atom": 0, "magnetic_order": "none"}, "run_times": {"this_property": ["Our DFT code, r²SCAN single point with Bader charges (6 atoms, 338 k-points): 22 s on 4 vCPUs (AMD EPYC)."]}}